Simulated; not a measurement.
{"formula": "In2Se3", "space_group": "Imm2", "property": "shifts of the vibrations at Γ with pressure", "method": {"name": "harmonic modes at Γ, from force constants by displacements in r²SCAN+rVV10, in cells with 2% less and more volume, with the shape and atoms relaxed", "program": "The DFT code, with our own scripts for the modes and their slopes", "known_error": "In our tests on 14 insulators without moments, half of 62 measured slopes, all under 10 cm⁻¹ per GPa, were met within 0.4, and nine in ten within 1.1."}, "notes": ["A Grüneisen parameter is −d ln ν/d ln V, and a slope is that times the frequency over the bulk modulus, both at zero pressure and 0 K.", "Under 50 cm⁻¹ neither a Grüneisen parameter nor a slope counts as a value, since a small error in the forces can change them much.", "In our tests, two codes' Grüneisen parameters differed by up to 0.15 for lines above 170 cm⁻¹, and mostly by up to 0.4 for those from 90 to 150, and none under 90 was compared. For a line near 90 cm⁻¹ that pressure softens fast, they were −5.9 and −4.4.", "Polar modes are taken at their transverse frequencies."], "caution": "The crystal's structure or ground state is in some doubt; see the notes after the results.", "structure": {"cell": {"a": 4.084, "b": 12.31, "c": 5.777}, "sites": [["In", "4d", 0, 0.1584, 0], ["Se", "2a", 0, 0, 0.2767], ["Se", "4d", 0, 0.3473, 0.2102]], "relaxed_in": "r²SCAN+rVV10", "starting_structure": "a guess, made by putting other elements into another crystal's structure, and relaxing or resizing it with learned potentials"}, "values": {"highest_mode_slope_cm-1_per_GPa": 4.7, "highest_mode_gruneisen_parameter": 0.58, "least_gruneisen_parameter_of_modes_from_50_cm-1": -0.1, "modes": [{"frequency_cm-1": 32, "symmetry": "B1", "allowed_in": "Raman and infrared", "gruneisen_parameter": null, "slope_cm-1_per_GPa": null, "kinetic_energy_and_motion": "Se 87%"}, {"frequency_cm-1": 57, "symmetry": "A2", "allowed_in": "Raman", "gruneisen_parameter": -0.1, "slope_cm-1_per_GPa": -0.2, "kinetic_energy_and_motion": "In 73%, Se 27%"}, {"frequency_cm-1": 82, "symmetry": "B2", "allowed_in": "Raman and infrared", "gruneisen_parameter": 0.2, "slope_cm-1_per_GPa": 0.7, "kinetic_energy_and_motion": "In 50%, Se 50%"}, {"frequency_cm-1": 92, "symmetry": "A1", "allowed_in": "Raman and infrared", "gruneisen_parameter": 0.3, "slope_cm-1_per_GPa": 0.9, "kinetic_energy_and_motion": "In 64%, Se 36%"}, {"frequency_cm-1": 136, "symmetry": "A1", "allowed_in": "Raman and infrared", "gruneisen_parameter": 1.6, "slope_cm-1_per_GPa": 7.6, "kinetic_energy_and_motion": "Se 94%"}, {"frequency_cm-1": 173, "symmetry": "B1", "allowed_in": "Raman and infrared", "gruneisen_parameter": 0.67, "slope_cm-1_per_GPa": 4.0, "kinetic_energy_and_motion": "Se 62%, In 38%; stretches In–Se"}, {"frequency_cm-1": 180, "symmetry": "A2", "allowed_in": "Raman", "gruneisen_parameter": 0.69, "slope_cm-1_per_GPa": 4.3, "kinetic_energy_and_motion": "Se 73%, In 27%; stretches In–Se"}, {"frequency_cm-1": 183, "symmetry": "B2", "allowed_in": "Raman and infrared", "gruneisen_parameter": 0.53, "slope_cm-1_per_GPa": 3.4, "kinetic_energy_and_motion": "Se 77%, In 23%"}, {"frequency_cm-1": 191, "symmetry": "B2", "allowed_in": "Raman and infrared", "gruneisen_parameter": 0.62, "slope_cm-1_per_GPa": 4.1, "kinetic_energy_and_motion": "Se 61%, In 39%; stretches In–Se"}, {"frequency_cm-1": 201, "symmetry": "A1", "allowed_in": "Raman and infrared", "gruneisen_parameter": 0.61, "slope_cm-1_per_GPa": 4.2, "kinetic_energy_and_motion": "Se 65%, In 35%; stretches In–Se"}, {"frequency_cm-1": 233, "symmetry": "B2", "allowed_in": "Raman and infrared", "gruneisen_parameter": 0.44, "slope_cm-1_per_GPa": 3.6, "kinetic_energy_and_motion": "Se 62%, In 38%; stretches In–Se"}, {"frequency_cm-1": 234, "symmetry": "A1", "allowed_in": "Raman and infrared", "gruneisen_parameter": 0.58, "slope_cm-1_per_GPa": 4.7, "kinetic_energy_and_motion": "Se 54%, In 46%; stretches In–Se"}], "bulk_modulus_GPa": 29, "percent_change_of_axes_for_1_percent_of_volume": {"a": 0.25, "b": 0.29, "c": 0.46}}, "measured": ["Measured on In2Se3 (beta' (monoclinic, layered), C2/m): bulk modulus 41.7 GPa (powder, synchrotron XRD in diamond anvil cell)."], "ground_state": {"method": "r²SCAN+rVV10", "program": "dft", "energy_above_hull_meV_per_atom": 14, "magnetic_order": "none"}, "notes_on_the_results": {"notes": ["A separate calculation of its harmonic spectrum, by frozen waves, found no imaginary mode at its own wavevectors.", "The remaining notes are on the crystal's structure and ground state.", "The crystal lies 14 meV per atom above another structure of this formula, one built by analogy with a form of In₂S₃, in space group I4_1/amd.", "Another structure of this formula, a measured one (COD 2106380) in space group P6_1, lies 10 meV per atom below the crystal.", "At its size, the gap in r²SCAN+rVV10 is typically 20 to 40% too narrow, by our tests, and can be under half the real one."]}, "run_times": {"this_property": ["r²SCAN+rVV10 relaxation in a fixed cell, 8 runs (5 atoms, 243 k-points): from 7 s (1 step) to 13 s (4 steps) on 16 vCPUs (AMD EPYC), summing to 84 s.", "r²SCAN+rVV10 finite-difference Γ-point phonons with their ground state, 4 runs (5 atoms): from 34 s (243 k-points) to 1.9 min (1,080 k-points) on 16 vCPUs (AMD EPYC), summing to 5.8 min.", "Together these used 1.9 vCPU-hours."]}}